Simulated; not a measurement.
{"formula": "Cu2ZnGeS4", "space_group": "I-4", "property": "elastic stiffness", "method": {"name": "r²SCAN, from the stresses under strains of about 1% with the atoms relaxed, at 0 K", "program": "dft", "known_error": "In our tests of r²SCAN on semiconductors and insulators without moments, the bulk modulus was typically 6% from the measured one (167 crystals), and the shear modulus 4%, mostly too high (57)."}, "notes": ["The constants are the independent ones, in Voigt's notation, with x along a and y in the plane of a and b.", "The first three moduli are a polycrystal's, as Hill's means of Reuss's and Voigt's bounds, and they give the sound speeds and the Debye temperature. The hydrostatic bulk modulus is a single crystal's, in the limit of zero pressure. The minimum conductivity is Cahill's estimate of what vibrations alone would carry in the same solid fully disordered, at high temperature, and isn't the crystal's.", "An elastically stable crystal can still have unstable vibrations.", "The remaining notes are on the crystal's structure and ground state.", "r²SCAN puts Cu's and Ag's filled d levels too high, so such a compound's gap is typically 0.6 to 1.1 eV too narrow, and can close."], "values": {"bulk_modulus_GPa": 83.0, "shear_modulus_GPa": 37.6, "young_modulus_GPa": 98.0, "poisson_ratio": 0.3, "elastically_stable": true, "elastic_constants_GPa": {"C11": 114, "C12": 66.5, "C13": 68.0, "C33": 115, "C44": 51.7, "C66": 52.4, "C16": -0.5}, "density_g_per_cm3": 4.41, "hydrostatic_bulk_modulus_GPa": 83.0, "bulk_modulus_bounds_GPa": [83.0, 83.0], "shear_modulus_bounds_GPa": [34.7, 40.4], "universal_anisotropy_index": 0.82, "bulk_over_shear_modulus": 2.21, "young_moduli_along_x_y_z_GPa": [63.8, 63.8, 63.4], "linear_compressibilities_along_x_y_z_per_TPa": [4.1, 4.1, 3.85], "longitudinal_sound_speed_km_per_s": 5.5, "transverse_sound_speed_km_per_s": 2.92, "mean_sound_speed_km_per_s": 3.26, "debye_temperature_K": 367, "minimum_lattice_thermal_conductivity_W_per_m_K": 0.9}, "measured": ["Measured on Cu2ZnGeS4 (I-42m): Debye temperature 340 K (polycrystal, from elastic constants, from ultrasonic pulse-echo speeds of sound).", "Measured on Cu2ZnGeS4 (orthorhombic, Pmn21): density 4.35 g/cm³.", "Measured on Cu2ZnGeS4 (orthorhombic, Pmn21): density 4.37 g/cm³."], "structure": {"cell": {"a": 5.307, "c": 10.524}, "sites": [["Cu", "2a", 0, 0, 0], ["Cu", "2c", 0, 0.5, 0.25], ["Zn", "2b", 0, 0, 0.5], ["Ge", "2d", 0, 0.5, 0.75], ["S", "8g", 0.2423, 0.2501, 0.8729]], "relaxed_in": "r²SCAN", "starting_structure": "a calculated one from the Materials Cloud three-dimensional crystals database, as copied in the data set Massive Atomic Diversity"}, "ground_state": {"method": "r²SCAN", "program": "dft", "energy_above_hull_meV_per_atom": 0, "magnetic_order": "none"}, "run_times": {"this_property": ["r²SCAN relaxation in a fixed cell for the elastic constants, 4 runs (8 atoms, 128 k-points, 5 steps): 20 to 47 s each on 16 vCPUs, summing to 2.2 min.", "r²SCAN relaxation in a fixed cell for the elastic constants (8 atoms, 128 k-points, 1 step): 19 s on 4 vCPUs (AMD EPYC).", "Together these used 37 vCPU-minutes."]}}